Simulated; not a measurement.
{"formula": "Bi2CuRuO6", "space_group": "P2_1/c", "property": "band gap", "method": {"name": "HSE06, without phonons or spin–orbit coupling", "program": "dft", "known_error": "In our tests on 44 magnetic insulators of 3d metals, HSE06 missed the measured gap, mostly an edge of absorption, by 0.7 eV on average, and was usually too wide."}, "notes": ["Spin–orbit coupling, which is left out, may narrow or close this gap.", "In our tests on 266 insulators with bismuth, it took 0.45 eV off the gap in the median, and up to 1.7.", "HSE06's band edges were sought on its k-mesh, at points where the ground state's bands lie at or near their edges, and where its own levels pointed to a narrower gap. So a place that symmetry doesn't fix is usually taken from those bands, and is only rough.", "HSE06 with spin–orbit coupling isn't set up here for magnets.", "Coordinates of k are in the reciprocal axes of the conventional cell.", "The remaining notes are on the crystal's structure and ground state.", "r²SCAN binds monovalent Cu in oxides too weakly against divalent Cu and the metal, by about 0.1 eV for each Cu atom in our test against measurement. So it makes Cu₂O unstable against CuO and Cu, though the real one is stable.", "The magnetic orders were compared without spin–orbit coupling, which is strong on Ru, and can change which is lowest.", "r²SCAN can choose the wrong magnetic order, or give one to a crystal that really has none."], "caution": "Some of these results are doubtful; see the notes after them.", "structure": {"cell": {"a": 5.488, "b": 6.019, "c": 9.404, "beta": 126.84}, "sites": [["Bi", "4e", 0.2319, 0.0692, 0.7371], ["Cu", "2a", 0, 0, 0], ["Ru", "2d", 0.5, 0, 0.5], ["O", "4e", 0.1472, 0.1658, 0.4706], ["O", "4e", 0.2681, 0.7271, 0.4394], ["O", "4e", 0.3548, 0.0389, 0.2463]], "relaxed_in": "r²SCAN", "starting_structure": "a calculated one from the Alexandria database"}, "values": {"band_gap_eV": 1.48, "gap_type": "indirect", "valence_top_at": "zone-boundary point k = (0.5, 0, −1)", "conduction_bottom_at": "zone-boundary point k = (0.5, 0.5, −0.5)", "least_direct_gap_eV": 1.66, "least_direct_gap_at": "near k = (0.25, 0.17, −0.25)", "band_gap_with_spin_orbit_eV": null}, "ground_state": {"method": "r²SCAN", "program": "dft", "energy_above_hull_meV_per_atom": 81, "band_gap_eV": 0.08, "band_gap_with_spin_orbit_eV": 0.0, "magnetic_order": "antiferromagnetic"}, "notes_on_the_results": {"notes": ["HSE06 can hold up moments and open a false gap in a compound of a 4d or 5d metal that is really a metal, as many ruthenates and molybdates are."]}, "run_times": {"this_property": ["HSE06 single point with band energies (20 atoms, 36 k-points, bands at 11 k-points, spin-polarised): 87 s on 16 vCPUs (AMD EPYC)."]}}